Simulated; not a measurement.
{"formula": "K2NaMoF6", "space_group": "Fm-3m", "property": "Bader charges", "method": {"name": "r²SCAN+U (U = 2.7 eV on Mo), with Bader's analysis of the density", "program": "our DFT code", "known_error": "In our tests on over 100 crystals, our DFT code's and VASP's mean charges of an element differed by 0.01 e in the median, and by about 0.3 e at most, in perchlorates, where our DFT code's match a calculation with all the electrons."}, "notes": ["A Bader charge is not an oxidation state: in a salt it's usually smaller, and in an alloy it also counts how the atoms share the space.", "Our own script averages the atoms' charges, and gives any maximum of the density on a bond between two like atoms of a non-metal or metalloid to those atoms.", "The remaining notes are on the crystal's structure and ground state.", "A real form can lie above another if it is made at high pressure or temperature. DFT can also misrank two forms, as r²SCAN puts rutile above anatase, and hcp Co above bcc.", "The gap in r²SCAN+U may be too narrow, but a U on Mo or W can also open a gap in a crystal that is really a metal.", "r²SCAN+U can choose the wrong magnetic order, or give one to a crystal that really has none."], "caution": "The crystal's structure or ground state is in some doubt; see the notes after the results.", "values": {"mean_charges_e": {"K": 0.91, "Na": 0.9, "Mo": 2.13, "F": -0.81}, "mean_basin_volumes_Å3": {"K": 19.9, "Na": 7.2, "Mo": 12.3, "F": 15.7}}, "structure": {"cell": {"a": 8.498}, "sites": [["K", "8c", 0.25, 0.25, 0.25], ["Na", "4a", 0, 0, 0], ["Mo", "4b", 0.5, 0.5, 0.5], ["F", "24e", 0.2585, 0, 0]], "relaxed_in": "r²SCAN+U (U = 2.7 eV on Mo)", "starting_structure": "a measured one from the Crystallography Open Database"}, "ground_state": {"method": "r²SCAN+U", "program": "our DFT code", "energy_above_hull_meV_per_atom": 8, "magnetic_order": "ferromagnetic", "kind_of_order_is_decided_in_this_method": false}, "notes_on_the_results": {"notes": ["The remaining notes are on the crystal's structure and ground state.", "The crystal lies 8 meV per atom above another structure of this formula, one from Alexandria in space group P2_1/c.", "The magnetic order is undecided, since the lowest states are too close to rank with confidence.", "The gap depends on the order: in r²SCAN+U and on the same k-points, another state, with opposed spins and no net moment, has a gap that is 0.11 eV wider."]}, "run_times": {"this_property": ["Our DFT code, r²SCAN+U single point with Bader charges (10 atoms, 6×6×6 k-mesh, spin-polarised): 14 s on 4 vCPUs (AMD EPYC)."]}}